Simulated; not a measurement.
{"formula": "Li2Fe3PtO8", "space_group": "R-3m", "property": "plasma frequency and Fermi velocity", "method": {"name": "r²SCAN+U (U = 2.5 eV on Fe)", "program": "The DFT code and BoltzTraP2 26.3.1", "known_error": "In our tests on 28 metals, its plasma frequencies missed the measured ones by 13% in the median and were mostly too high, most of all in the magnets Fe and FeSn, at 1.7 and 2.6 times the measured."}, "notes": ["BoltzTraP2 interpolated the bands from 146 irreducible k-points. The sums over the Fermi surface are at 300 K, without spin–orbit coupling. The plasma frequency is Drude's, unscreened. All electrons are taken to have one mean free path λ, which isn't calculated. Correlations that make electrons heavier are left out.", "These figures depend on the U, and this method can leave a real Mott insulator metallic.", "These are the figures of the magnetic order that is given, and can change much with that order.", "The remaining notes are on the crystal's structure and ground state.", "r²SCAN+U can choose the wrong magnetic order, or give one to a crystal that really has none."], "caution": "The crystal's structure or ground state is in some doubt; see the notes after the results.", "values": {"plasma_frequency_eV": 1.48, "rms_fermi_velocity_1e5_m_per_s": 2.14, "resistivity_times_mean_free_path_1e-16_ohm_m2": 51.0, "lowest_plasma_frequency_eV": 1.45, "highest_plasma_frequency_eV": 1.49, "resistivity_times_mean_free_path_along_best_axis_1e-16_ohm_m2": 49.0, "resistivity_times_mean_free_path_along_worst_axis_1e-16_ohm_m2": 52.1, "spin_polarisation_of_current_percent": 100}, "structure": {"cell": {"a": 5.921, "c": 14.806}, "sites": [["Li", "6c", 0, 0, 0.3691], ["Fe", "9d", 0.5, 0, 0.5], ["Pt", "3a", 0, 0, 0], ["O", "6c", 0, 0, 0.2345], ["O", "18h", 0.1521, 0.8479, 0.0858]], "relaxed_in": "r²SCAN+U (U = 2.5 eV on Fe)", "starting_structure": "a calculated one, made by putting other elements into a structure from the Materials Project or the Crystallography Open Database and relaxing it with the learned potential PET-OMat"}, "ground_state": {"method": "r²SCAN+U", "program": "dft", "energy_above_hull_meV_per_atom": 32, "magnetic_order": "ferromagnetic", "kind_of_order_is_decided_in_this_method": false}, "notes_on_the_results": {"notes": ["The plasma frequency is 1.49 eV in the ab plane and 1.45 along c, with a root mean square of 1.48.", "The resistivity times λ is 52.1 × 10⁻¹⁶ Ω m² in the ab plane and 49.0 along c, with a harmonic mean of 51.0.", "The mean plasma frequency is 1.48 eV for the majority spin and 0.00 eV for the minority spin, which add in squares. In these sums the two spins have 0.20 and 0.00 states per eV and atom. With one relaxation time, the current's spin polarisation is 100%, in favour of the majority spin.", "The remaining notes are on the crystal's structure and ground state.", "The magnetic order is undecided, since the lowest states are too close to rank with confidence.", "The ground state's Fermi level lies about 0.5 eV below a gap of about 1.1 eV, with 1 hole between them for every 14 atoms.", "The crystal comes out as a metal with its U, which suits insulators: a U favours moments, and an order of charges or orbitals that would open a gap can be missed."]}, "run_times": {"this_property": ["r²SCAN+U single point with band energies, 3 runs (14 atoms, 784 k-points, spin-polarised): from 31 s (bands at 65 k-points) to 62 s (bands at 320 k-points) on 16 vCPUs (Intel Xeon), summing to 2.1 min.", "BoltzTraP2, band interpolation and Boltzmann transport, 2 runs (14 atoms, 5 bands): 4 s (146 irreducible k-points) and 5 s (65 irreducible k-points) on 4 vCPUs (Intel Xeon).", "Together these used 35 vCPU-minutes."]}}